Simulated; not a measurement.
{"formula": "LiBa3Os2O9", "space_group": "P6_3/mmc", "property": "magnetic moments under pressure", "method": {"name": "r²SCAN, from cells of slightly less and more volume with the shape and atoms relaxed, at 0 K", "program": "dft", "known_error": "In our tests of r²SCAN on three strongly magnetic metals, the net moment's fall with pressure was within 12% of the measured one in two of them, but three times too small in YFe₂, and in 29 crystals whose d ln m/d ln V was 1 or more, another meta-GGA found no magnetic order in half, and typically differed by a factor of two in the rest."}, "notes": ["The values leave out spin–orbit coupling.", "The remaining notes are on the crystal's structure and ground state.", "A real form can lie above another if it is made at high pressure or temperature. DFT can also misrank two forms, as r²SCAN puts rutile above anatase, and hcp Co above bcc.", "Without a U, r²SCAN can turn an insulating oxide or halide with moments into a metal.", "The magnetic orders were compared without spin–orbit coupling, which is strong on Os, and can change which is lowest.", "r²SCAN can give a metal moments that are too large, or that the real one lacks, and can choose the wrong order."], "caution": "The crystal's structure or ground state is in some doubt; see the notes after the results.", "structure": {"cell": {"a": 5.82, "c": 14.042}, "sites": [["Li", "2a", 0, 0, 0], ["Ba", "2b", 0, 0, 0.25], ["Ba", "4f", "1/3", "2/3", 0.0867], ["Os", "4f", "1/3", "2/3", 0.6604], ["O", "6h", 0.5075, 0.015, 0.25], ["O", "12k", 0.1768, 0.3536, 0.588]], "relaxed_in": "r²SCAN", "starting_structure": "a measured one from the Crystallography Open Database"}, "values": {"log_moment_slope_with_log_volume": 0.05, "hydrostatic_bulk_modulus_GPa": 93.7}, "ground_state": {"method": "r²SCAN", "program": "dft", "energy_above_hull_meV_per_atom": 15, "magnetic_order": "ferromagnetic"}, "notes_on_the_results": {"notes": ["With 2% less and more volume (steps of 0.02 in ln V), and the shape and atoms relaxed, in the same magnetic order, the pressure changes by +1.97 and −1.78 GPa, which is a bulk modulus of 93.7 GPa. Each 1% of volume changes a by 0.35% and c by 0.30%.", "The integral of the spin density's size, which is 0.21 μB per atom, changes by −0.10% when squeezed and by +0.10% when stretched, so d ln m/d ln V is 0.05. The net moment doesn't change.", "The remaining notes are on the crystal's structure and ground state.", "The crystal lies 15 meV per atom above another structure of this formula, one from Alexandria in space group P-3m1.", "The Os ions lie on a symmetry axis and, by a rough count from the net moment, may have their d level partly filled. Uniform strains that split it led to no clearly lower state, but no run started from a Jahn–Teller distortion that alternates from ion to ion. So r²SCAN could have missed a gap that needs such a distortion, or an order of the orbitals or charges.", "The ground state's Fermi level lies about 0.3 eV below a gap of about 0.5 eV, with 2 holes between them for every 30 atoms."]}, "run_times": {"this_property": ["r²SCAN relaxation in a fixed cell, 5 runs (30 atoms, 324 k-points, spin-polarised): from 41 s (2 steps) to 3.1 min (5 steps) on 16 vCPUs (AMD EPYC), summing to 6.3 min."]}}